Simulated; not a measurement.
{"formula": "ScCd", "space_group": "Pm-3m", "property": "plasma frequency and Fermi velocity", "method": {"name": "r²SCAN", "program": "The DFT code and BoltzTraP2 26.3.1", "known_error": "In our tests on 28 metals, its plasma frequencies missed the measured ones by 13% in the median and were mostly too high, most of all in the magnets Fe and FeSn, at 1.7 and 2.6 times the measured."}, "notes": ["BoltzTraP2 interpolated the bands from 1012 irreducible k-points. The sums over the Fermi surface are at 300 K, without spin–orbit coupling. The plasma frequency is Drude's, unscreened. All electrons are taken to have one mean free path λ, which isn't calculated. Correlations that make electrons heavier are left out."], "structure": {"cell": {"a": 3.522}, "sites": [["Sc", "1a", 0, 0, 0], ["Cd", "1b", 0.5, 0.5, 0.5]], "relaxed_in": "r²SCAN", "starting_structure": "a calculated one from the Materials Project"}, "values": {"plasma_frequency_eV": 4.41, "rms_fermi_velocity_1e5_m_per_s": 4.51, "resistivity_times_mean_free_path_1e-16_ohm_m2": 11.8}, "ground_state": {"method": "r²SCAN", "program": "dft", "energy_above_hull_meV_per_atom": 0, "magnetic_order": "none"}, "run_times": {"this_property": ["r²SCAN single point with band energies, 7 runs (2 atoms, 11×11×11 k-mesh): from 4 s (bands at 408 k-points) to 7 s (bands at 1,012 k-points) on 4 vCPUs (AMD EPYC), summing to 40 s.", "BoltzTraP2, band interpolation and Boltzmann transport, 4 runs (2 atoms, 3 bands): from 7 s (84 irreducible k-points) to 18 s (1,012 irreducible k-points) on 4 vCPUs (AMD EPYC), summing to 41 s.", "Together these used 5.4 vCPU-minutes."]}}